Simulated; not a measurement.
{"formula": "BeAs2", "space_group": "P2_1/c", "property": "Seebeck coefficient against doping and temperature", "of": {"carriers": "electrons"}, "method": {"name": "Boltzmann equation at a constant relaxation time, on r²SCAN's bands with spin–orbit coupling", "program": "The DFT code and BoltzTraP2 26.3.1", "known_error": "In our only tests with gaps over 1 eV in r²SCAN, on three oxides and TiCoSb, whose gaps reach 2.2 eV, it fell short of all 14 measured coefficients, typically by a third. Our checks add no k-points between the lines that a note describes, so a value can occasionally be off by several times what they show, above all where many bands cross near an edge, as in a supercell."}, "notes": ["Each mass is that of one parabolic band with as many electrons and the same conductivity or Seebeck coefficient. Those are of the electrons alone, and count the undoped crystal's own among them.", "The values without an axis are for grains of all orientations side by side. In so low a symmetry the axes are the conductivity's principal ones, which are found anew at each doping and temperature.", "While one sign of carrier conducts, the coefficient depends on how the relaxation time changes with energy, and not on its length. The second set of values has scattering in proportion to the density of states, which in doped crystals missed measurements by more, nearly always falling short, and sometimes had the wrong sign.", "The highest power factor is sought among the dopings of 10¹⁷ to 10²¹ per cm³ that give the coefficient the carriers' own sign, and leave the Fermi level within 0.5 eV of the gap.", "Doping only moves the Fermi level in the static crystal's bands, which is crude at 10²¹ per cm³. Phonon drag and polarons are left out, and whether the crystal can be so doped or so heated isn't calculated."], "caution": "Some of these results are doubtful; see the notes after them.", "values": {"net_doping_per_cm3": [1e+18, 1e+19, 1e+20, 1e+21], "seebeck_coefficient_microvolt_per_K": {"300 K": [-558, -361, -176, -33], "600 K": [-637, -439, -243, -70], "900 K": [-548, -478, -283, -100]}, "seebeck_coefficient_with_scattering_by_density_of_states_microvolt_per_K": {"300 K": [-498, -304, -139, -16], "600 K": [-602, -405, -215, -42], "900 K": [-429, -446, -254, -69]}, "seebeck_coefficient_by_axis_microvolt_per_K": {"best conducting": {"300 K": [-559, -362, -177, -32], "600 K": [-638, -440, -245, -67], "900 K": [-558, -478, -282, -95]}, "second": {"300 K": [-547, -350, -164, -34], "600 K": [-623, -425, -230, -80], "900 K": [-453, -473, -280, -120]}, "third": {"300 K": [-566, -369, -182, -40], "600 K": [-642, -444, -248, -82], "900 K": [-615, -488, -292, -115]}}, "conductivity_over_relaxation_time_1e18_per_ohm_m_s": {"300 K": [0.062, 0.62, 5.9, 48], "600 K": [0.056, 0.56, 5.5, 46], "900 K": [0.061, 0.51, 5.0, 43]}, "conductivity_over_relaxation_time_by_axis_1e18_per_ohm_m_s": {"best conducting": {"300 K": [0.14, 1.4, 14, 110], "600 K": [0.13, 1.3, 13, 110], "900 K": [0.14, 1.2, 12, 100]}, "second": {"300 K": [0.028, 0.28, 2.6, 16], "600 K": [0.023, 0.23, 2.2, 16], "900 K": [0.025, 0.2, 2.0, 17]}, "third": {"300 K": [0.015, 0.15, 1.5, 13], "600 K": [0.015, 0.15, 1.4, 13], "900 K": [0.016, 0.14, 1.4, 13]}}, "undoped_seebeck_coefficient_microvolt_per_K": {"600 K": 66, "900 K": 22}, "undoped_seebeck_coefficient_with_scattering_by_density_of_states_microvolt_per_K": {"600 K": 401, "900 K": 234}, "undoped_seebeck_coefficient_by_axis_microvolt_per_K": {"best conducting": {"600 K": 30, "900 K": -12}, "second": {"600 K": 339, "900 K": 243}, "third": {"600 K": -345, "900 K": -230}}, "undoped_conductivity_over_relaxation_time_1e18_per_ohm_m_s": {"600 K": 0.00077, "900 K": 0.033}, "undoped_conductivity_over_relaxation_time_by_axis_1e18_per_ohm_m_s": {"best conducting": {"600 K": 0.0017, "900 K": 0.074}, "second": {"600 K": 0.00044, "900 K": 0.019}, "third": {"600 K": 0.00014, "900 K": 0.0066}}, "undoped_carriers_of_each_sign_per_cm3": {"600 K": 6200000000000000.0, "900 K": 3e+17}, "fermi_level_above_the_conduction_band_bottom_eV": {"300 K": [-0.1, -0.04, 0.03, 0.22], "600 K": [-0.26, -0.14, -0.01, 0.21], "900 K": [-0.43, -0.26, -0.07, 0.2]}, "conductivity_mass_in_electron_masses": {"300 K": [0.46, 0.46, 0.48, 0.59], "600 K": [0.51, 0.51, 0.52, 0.61], "900 K": [0.55, 0.55, 0.56, 0.65]}, "seebeck_mass_in_electron_masses": {"300 K": [1.6, 1.6, 1.7, 1.1], "600 K": [1.5, 1.5, 1.5, 1.2], "900 K": [1.4, 1.4, 1.4, 1.2]}, "highest_power_factor_over_relaxation_time_1e10_W_per_m_K2_s": {"300 K": 19, "600 K": 37, "900 K": 54}, "doping_at_that_power_factor_per_cm3": {"300 K": 1e+20, "600 K": 3e+20, "900 K": 4e+20}, "seebeck_coefficient_at_that_power_factor_microvolt_per_K": {"300 K": -151, "600 K": -168, "900 K": -171}, "gap_of_these_bands_eV": 1.0}, "structure": {"cell": {"a": 8.656, "b": 7.284, "c": 7.528, "beta": 102.58}, "sites": [["Be", "4e", 0.0925, 0.2488, 0.3983], ["Be", "4e", 0.3852, 0.5955, 0.7214], ["As", "4e", 0.0465, 0.7472, 0.3865], ["As", "4e", 0.241, 0.5046, 0.4462], ["As", "4e", 0.2394, 0.5073, 0.9234], ["As", "4e", 0.3983, 0.5861, 0.224]], "relaxed_in": "r²SCAN", "starting_structure": "a guess, made by putting other elements into another crystal's structure, and relaxing or resizing it with learned potentials"}, "ground_state": {"method": "r²SCAN", "program": "dft", "energy_above_hull_meV_per_atom": 0, "magnetic_order": "none"}, "notes_on_the_results": {"notes": ["The undoped crystal's own electrons and holes change the coefficient by 10 μV/K or more up to 10¹⁸ per cm³ at 900 K, and the second set's often at heavier doping and lower temperature too. Those values hang on the gap, and on giving electrons and holes the same relaxation time. r²SCAN usually makes a gap too narrow. HSE06 gives these bands a gap of 1.40 eV.", "The bands have a gap of 1.00 eV, against a gap of 1.01 eV without spin–orbit coupling.", "Within 0.3 eV of their bottom, the conduction bands have minima at the zone-boundary point k = (0.5, 0.5, 0) (one valley, shared by 2 bands), at Γ (one valley, 0.03 eV higher), at Γ (one valley, 0.08 eV higher) and at a point near k = (0.17, 0.33, 0.29) (4 valleys, 0.26 eV higher). Here k is in the reciprocal axes of the conventional cell. Valleys with a barrier of under 15 meV between them count as one. Where two bands cross, the interpolation can make the crossing look like a valley.", "The sums count the calculated bands' states within 1.2 eV of the band edges, with BoltzTraP2's limit on the Fermi function's argument (fd._FD_XMAX) set to 60. For the second set, our script finds the mean squared velocity at each energy in bins of 0.005 meV, on up to eight randomly shifted k-meshes.", "BoltzTraP2 interpolated the bands from 897 k-points that symmetry leaves distinct, and misses further points near the edges by about 1 meV. The crystal's lattice planes lie up to 8.4 Å apart, so each k-point near a band edge was put on a line of 12 across the zone, at right angles to those planes. As a check, the sums were repeated with lines of half as many, and with a Fourier series that is smoother from one line to the next, each time with other random shifts. That changes the given tables of Seebeck coefficients and conductivities by 2% or less, with a coefficient's size taken as at least 86 μV/K and at most 500.", "The undoped values hang on the gap, and the coefficient above all on the assumption that electrons and holes have the same relaxation time. At 600 K they hold only for a perfect crystal, since a real one's defects can outnumber so few carriers. At 300 K so few carriers cross the gap that they aren't given.", "The remaining notes are on the crystal's structure and ground state.", "At its size, the gap in r²SCAN is typically 20 to 40% too narrow, by our tests, and can be under half the real one."]}, "run_times": {"this_property": ["r²SCAN+SOC single point with band energies, 5 runs (24 atoms, 24 k-points): from 52 s (bands at 32 k-points) to 3.9 min (bands at 139 k-points) on 16 vCPUs (Intel Xeon), summing to 10 min.", "r²SCAN+SOC single point with band energies, 4 runs (24 atoms, 24 k-points, bands at 120 k-points): 2.8 to 5.8 min each on 16 vCPUs (Intel Xeon), summing to 19 min.", "BoltzTraP2, band interpolation and Boltzmann transport, 3 runs (24 atoms, 13 bands): from 16 s to 40 s (both of those: 897 irreducible k-points) on 4 vCPUs (AMD EPYC), summing to 86 s.", "BoltzTraP2, band interpolation and search for valleys (24 atoms, 13 bands, 423 irreducible k-points): 10 s on 4 vCPUs (AMD EPYC).", "Together these used 8.1 vCPU-hours."]}}